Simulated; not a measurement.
{"series": "Loss of Br from MCl2Br as a radical, in the gas", "what_changes": "the central atom, M", "about": "These values are gathered from the members' own records, and the series may have further members that aren't given here. A pair of members is compared in the methods that have both. The methods disagree on it if two put it in opposite orders, each by more than any stated margin, and it's otherwise too close to tell if one is within that margin. Signs are counted likewise. A percentage is null where the mean size is within the margin. Agreement between methods doesn't show that they're right.", "quantities": [{"quantity": "the reaction's enthalpy at 298 K, in kJ/mol", "methods_and_checks": [{"for": ["ScCl2Br", "YCl2Br", "LaCl2Br"], "about": "Single points, in Gaussian bases, on PBE0-D3(BJ) structures, with shared vibrational and spin–orbit terms. CCSD(T) is in a triple-zeta basis, with MP2's correction to quadruple zeta. A member may never have been made. The check that follows covers only the members that are marked as within it. On 30 measured transition metals' bond enthalpies (nearly all to F, Cl or methyl, and none of them to Zr or Hf), ωB97M-V is off by a mean of 18 kJ/mol (4.8%), and passes the marks that were set beforehand."}, {"for": ["BCl2Br", "AlCl2Br", "GaCl2Br", "InCl2Br", "PCl2Br", "AsCl2Br", "SbCl2Br", "BiCl2Br"], "about": "Single points, in Gaussian bases, on PBE0-D3(BJ) structures, with shared vibrational and spin–orbit terms. CCSD(T) is in a triple-zeta basis, with MP2's correction to quadruple zeta. A member may never have been made. The check that follows covers only the members that are marked as within it. On 36 measured main-group bond enthalpies (nearly all to H, halogens or alkyls, and none of them to Ga or In), ωB97M-V is off by a mean of 10 kJ/mol (3.1%), and passes the marks that were set beforehand."}], "members": [{"member": "ScCl2Br", "ωB97M-V": 414.1, "PBE0-D3(BJ)": 426.4, "r²SCAN-D4": 438.2, "ωB97M(2)": 430.7, "CCSD(T)": 436.7}, {"member": "YCl2Br", "ωB97M-V": 446.3, "PBE0-D3(BJ)": 444.7, "r²SCAN-D4": 452.2, "ωB97M(2)": 444.5, "CCSD(T)": 450.6}, {"member": "LaCl2Br", "ωB97M-V": 454.3, "PBE0-D3(BJ)": 449.9, "r²SCAN-D4": 454.7, "ωB97M(2)": 452.6, "CCSD(T)": 449.4}, {"member": "BCl2Br", "ωB97M-V": 415.1, "PBE0-D3(BJ)": 410.1, "r²SCAN-D4": 403.3, "ωB97M(2)": 419.5, "CCSD(T)": 414.0}, {"member": "AlCl2Br", "ωB97M-V": 410.2, "PBE0-D3(BJ)": 401.5, "r²SCAN-D4": 405.5, "ωB97M(2)": 412.4, "CCSD(T)": 413.9}, {"member": "GaCl2Br", "ωB97M-V": 334.6, "PBE0-D3(BJ)": 339.8, "r²SCAN-D4": 341.0, "ωB97M(2)": 348.2, "CCSD(T)": 350.2}, {"member": "InCl2Br", "ωB97M-V": 304.1, "PBE0-D3(BJ)": 304.8, "r²SCAN-D4": 305.4, "ωB97M(2)": 313.2, "CCSD(T)": 309.4}, {"member": "PCl2Br", "note": "It's within the check.", "ωB97M-V": 250.0, "PBE0-D3(BJ)": 253.9, "r²SCAN-D4": 254.1, "ωB97M(2)": 256.3, "CCSD(T)": 250.2}, {"member": "AsCl2Br", "note": "It's within the check.", "ωB97M-V": 238.4, "PBE0-D3(BJ)": 252.3, "r²SCAN-D4": 254.1, "ωB97M(2)": 250.5, "CCSD(T)": 244.3}, {"member": "SbCl2Br", "note": "It's within the check.", "ωB97M-V": 261.0, "PBE0-D3(BJ)": 274.5, "r²SCAN-D4": 277.0, "ωB97M(2)": 273.6, "CCSD(T)": 268.5}, {"member": "BiCl2Br", "ωB97M-V": 235.9, "PBE0-D3(BJ)": 252.6, "r²SCAN-D4": 256.4, "ωB97M(2)": 249.0, "CCSD(T)": 245.8}], "agreement": {"margin": 4.0, "all methods": {"on_each_member's_sign": {"agree": 11, "disagree": 0}, "on_each_pair's_order": {"agree": 48, "disagree": 0, "too_close_to_tell": 7}}, "PBE0-D3(BJ) against ωB97M-V": {"on_each_member's_sign": {"agree": 11, "disagree": 0}, "on_each_pair's_order": {"agree": 50, "disagree": 0, "too_close_to_tell": 5}, "mean_difference": 4.23, "mean_absolute_difference_as_percent_of_the_mean_size": 2.3, "mean_absolute_difference_in_changes_between_members_as_percent_of_their_mean_size": 10.2}, "r²SCAN-D4 against ωB97M-V": {"on_each_member's_sign": {"agree": 11, "disagree": 0}, "on_each_pair's_order": {"agree": 48, "disagree": 0, "too_close_to_tell": 7}, "mean_difference": 7.08, "mean_absolute_difference_as_percent_of_the_mean_size": 2.9, "mean_absolute_difference_in_changes_between_members_as_percent_of_their_mean_size": 12.7}, "ωB97M(2) against ωB97M-V": {"on_each_member's_sign": {"agree": 11, "disagree": 0}, "on_each_pair's_order": {"agree": 52, "disagree": 0, "too_close_to_tell": 3}, "mean_difference": 7.86, "mean_absolute_difference_as_percent_of_the_mean_size": 2.5, "mean_absolute_difference_in_changes_between_members_as_percent_of_their_mean_size": 7.4}, "CCSD(T) against ωB97M-V": {"on_each_member's_sign": {"agree": 11, "disagree": 0}, "on_each_pair's_order": {"agree": 50, "disagree": 0, "too_close_to_tell": 5}, "mean_difference": 6.27, "mean_absolute_difference_as_percent_of_the_mean_size": 2.2, "mean_absolute_difference_in_changes_between_members_as_percent_of_their_mean_size": 8.6}}}, {"quantity": "the length of the bond that breaks, in Å", "methods_and_checks": ["Relaxed in PBE0-D3(BJ), in the DFT code. On 33 measured gas-phase bond lengths, PBE0-D3(BJ) is off by a mean of 0.009 Å (0.5%), and passes the marks that were set beforehand."], "members": [{"member": "ScCl2Br", "PBE0-D3(BJ)": 2.421}, {"member": "YCl2Br", "PBE0-D3(BJ)": 2.586}, {"member": "LaCl2Br", "PBE0-D3(BJ)": 2.735}, {"member": "BCl2Br", "PBE0-D3(BJ)": 1.898}, {"member": "AlCl2Br", "PBE0-D3(BJ)": 2.22}, {"member": "GaCl2Br", "PBE0-D3(BJ)": 2.243}, {"member": "InCl2Br", "PBE0-D3(BJ)": 2.428}, {"member": "PCl2Br", "PBE0-D3(BJ)": 2.221}, {"member": "AsCl2Br", "PBE0-D3(BJ)": 2.329}, {"member": "SbCl2Br", "PBE0-D3(BJ)": 2.489}, {"member": "BiCl2Br", "PBE0-D3(BJ)": 2.572}]}]}